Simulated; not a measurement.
{"formula": "K2MnP2S6", "space_group": "P2_1/c", "property": "infrared spectrum", "method": {"name": "r²SCAN+rVV10, from the harmonic vibrations at Γ and the Born charges, with those charges from Berry phases, and with the electronic permittivity in HSE06", "program": "dft", "known_error": "In our tests of r²SCAN on 200 measured infrared and Raman lines of 41 crystals, half of the frequencies were within 1.6% and nine in ten within 7%, soft ones worst, but no intensity was compared with a measurement; none of those tests was on a magnet."}, "notes": ["In our tests HSE06's electronic permittivity was 5% below the measured one in MnO, and 7 to 25% below PBEsol+U's in four oxides.", "By symmetry, the optical modes are 15Ag + 15Bg, seen in Raman spectra alone; and 17Au + 16Bu, seen in infrared spectra alone.", "Only a few kinds of bond are examined in naming a mode's motion, so it may also stretch others.", "The lines are at their harmonic, transverse frequencies. Stability away from Γ wasn't calculated. Intensities are areas, averaged over directions and for a mole of the formula as it's written. A relative one has the largest as 100, and is null where symmetry forbids the line. Brackets give the direction of the field that is absorbed. Only the main shares of the kinetic energy are given.", "The remaining notes are on the crystal's structure and ground state.", "Without a U, the gap in r²SCAN+rVV10 of a compound with moments on an open d shell can be several times too narrow.", "r²SCAN+rVV10 can choose the wrong magnetic order, or give one to a crystal that really has none."], "values": {"infrared_active_lines": 33, "strongest_line_cm-1": 596, "its_intensity_km_per_mol": 798, "total_intensity_km_per_mol": 2933, "highest_polar_longitudinal_frequency_cm-1": 643, "lines": [{"frequency_cm-1": 31, "symmetry": "Bg", "relative_intensity": null, "raman_active": true, "kinetic_energy": "S 87%", "motion": "turns P₂S₆ groups"}, {"frequency_cm-1": 36, "symmetry": "Ag", "relative_intensity": null, "raman_active": true, "kinetic_energy": "S 66%, K 27%", "motion": "turns P₂S₆ groups"}, {"frequency_cm-1": 37, "symmetry": "Au (∥ b)", "relative_intensity": 0, "raman_active": false, "kinetic_energy": "S 54%, Mn 18%, P 18%", "motion": "shifts P₂S₆ groups"}, {"frequency_cm-1": 43, "symmetry": "Au (∥ b)", "relative_intensity": 0, "raman_active": false, "kinetic_energy": "S 57%, Mn 19%, P 18%", "motion": "shifts P₂S₆ groups"}, {"frequency_cm-1": 58, "symmetry": "Ag", "relative_intensity": null, "raman_active": true, "kinetic_energy": "K 69%, S 29%"}, {"frequency_cm-1": 64, "symmetry": "Bu (⊥ b)", "relative_intensity": 6, "raman_active": false, "kinetic_energy": "K 43%, S 30%, Mn 20%"}, {"frequency_cm-1": 66, "symmetry": "Bg", "relative_intensity": null, "raman_active": true, "kinetic_energy": "K 88%"}, {"frequency_cm-1": 66, "symmetry": "Au (∥ b)", "relative_intensity": 2, "raman_active": false, "kinetic_energy": "K 93%"}, {"frequency_cm-1": 70, "symmetry": "Bu (⊥ b)", "relative_intensity": 2, "raman_active": false, "kinetic_energy": "K 49%, Mn 37%"}, {"frequency_cm-1": 82, "symmetry": "Ag", "relative_intensity": null, "raman_active": true, "kinetic_energy": "K 84%, S 15%"}, {"frequency_cm-1": 87, "symmetry": "Au (∥ b)", "relative_intensity": 0, "raman_active": false, "kinetic_energy": "Mn 44%, S 27%, K 26%"}, {"frequency_cm-1": 90, "symmetry": "Bu (⊥ b)", "relative_intensity": 3, "raman_active": false, "kinetic_energy": "K 74%"}, {"frequency_cm-1": 95, "symmetry": "Au (∥ b)", "relative_intensity": 9, "raman_active": false, "kinetic_energy": "Mn 36%, K 32%, S 22%"}, {"frequency_cm-1": 99, "symmetry": "Ag", "relative_intensity": null, "raman_active": true, "kinetic_energy": "K 66%, S 33%"}, {"frequency_cm-1": 101, "symmetry": "Bg", "relative_intensity": null, "raman_active": true, "kinetic_energy": "S 53%, K 43%", "motion": "turns P₂S₆ groups"}, {"frequency_cm-1": 103, "symmetry": "Bu (⊥ b)", "relative_intensity": 2, "raman_active": false, "kinetic_energy": "S 45%, Mn 31%, P 15%"}, {"frequency_cm-1": 105, "symmetry": "Bg", "relative_intensity": null, "raman_active": true, "kinetic_energy": "K 79%, S 20%"}, {"frequency_cm-1": 110, "symmetry": "Ag", "relative_intensity": null, "raman_active": true, "kinetic_energy": "S 85%", "motion": "turns P₂S₆ groups"}, {"frequency_cm-1": 112, "symmetry": "Bu (⊥ b)", "relative_intensity": 0, "raman_active": false, "kinetic_energy": "S 90%", "motion": "bends P₂S₆ groups"}, {"frequency_cm-1": 113, "symmetry": "Au (∥ b)", "relative_intensity": 7, "raman_active": false, "kinetic_energy": "K 59%, S 27%"}, {"frequency_cm-1": 117, "symmetry": "Bu (⊥ b)", "relative_intensity": 4, "raman_active": false, "kinetic_energy": "K 38%, Mn 28%, S 23%"}, {"frequency_cm-1": 120, "symmetry": "Bg", "relative_intensity": null, "raman_active": true, "kinetic_energy": "S 86%", "motion": "turns P₂S₆ groups"}, {"frequency_cm-1": 122, "symmetry": "Au (∥ b)", "relative_intensity": 0, "raman_active": false, "kinetic_energy": "S 83%", "motion": "bends P₂S₆ groups"}, {"frequency_cm-1": 130, "symmetry": "Au (∥ b)", "relative_intensity": 0, "raman_active": false, "kinetic_energy": "Mn 48%, S 22%, K 21%"}, {"frequency_cm-1": 131, "symmetry": "Bu (⊥ b)", "relative_intensity": 4, "raman_active": false, "kinetic_energy": "Mn 42%, K 39%"}, {"frequency_cm-1": 133, "symmetry": "Bg", "relative_intensity": null, "raman_active": true, "kinetic_energy": "K 63%, S 36%"}, {"frequency_cm-1": 134, "symmetry": "Ag", "relative_intensity": null, "raman_active": true, "kinetic_energy": "S 64%, K 35%"}, {"frequency_cm-1": 149, "symmetry": "Bu (⊥ b)", "relative_intensity": 4, "raman_active": false, "kinetic_energy": "S 82%", "motion": "bends P₂S₆ groups"}, {"frequency_cm-1": 155, "symmetry": "Au (∥ b)", "relative_intensity": 1, "raman_active": false, "kinetic_energy": "S 60%, K 27%", "motion": "bends P₂S₆ groups"}, {"frequency_cm-1": 182, "symmetry": "Ag", "relative_intensity": null, "raman_active": true, "kinetic_energy": "S 94%", "motion": "bends P₂S₆ groups"}, {"frequency_cm-1": 184, "symmetry": "Bg", "relative_intensity": null, "raman_active": true, "kinetic_energy": "S 90%", "motion": "bends P₂S₆ groups"}, {"frequency_cm-1": 185, "symmetry": "Ag", "relative_intensity": null, "raman_active": true, "kinetic_energy": "S 86%", "motion": "bends P₂S₆ groups"}, {"frequency_cm-1": 185, "symmetry": "Bg", "relative_intensity": null, "raman_active": true, "kinetic_energy": "S 91%", "motion": "bends P₂S₆ groups"}, {"frequency_cm-1": 188, "symmetry": "Au (∥ b)", "relative_intensity": 0, "raman_active": false, "kinetic_energy": "Mn 52%, S 37%", "motion": "stretches Mn–S"}, {"frequency_cm-1": 188, "symmetry": "Bu (⊥ b)", "relative_intensity": 36, "raman_active": false, "kinetic_energy": "Mn 55%, S 34%", "motion": "stretches Mn–S"}, {"frequency_cm-1": 194, "symmetry": "Au (∥ b)", "relative_intensity": 0, "raman_active": false, "kinetic_energy": "S 73%, Mn 21%", "motion": "bends P₂S₆ groups"}, {"frequency_cm-1": 196, "symmetry": "Bu (⊥ b)", "relative_intensity": 22, "raman_active": false, "kinetic_energy": "S 75%, Mn 20%", "motion": "bends P₂S₆ groups"}, {"frequency_cm-1": 219, "symmetry": "Au (∥ b)", "relative_intensity": 3, "raman_active": false, "kinetic_energy": "S 85%", "motion": "bends P₂S₆ groups"}, {"frequency_cm-1": 224, "symmetry": "Bu (⊥ b)", "relative_intensity": 0, "raman_active": false, "kinetic_energy": "S 87%", "motion": "bends P₂S₆ groups"}, {"frequency_cm-1": 231, "symmetry": "Ag", "relative_intensity": null, "raman_active": true, "kinetic_energy": "S 92%", "motion": "bends P₂S₆ groups"}, {"frequency_cm-1": 232, "symmetry": "Bg", "relative_intensity": null, "raman_active": true, "kinetic_energy": "S 91%", "motion": "bends P₂S₆ groups"}, {"frequency_cm-1": 246, "symmetry": "Ag", "relative_intensity": null, "raman_active": true, "kinetic_energy": "S 79%, P 21%", "motion": "bends P₂S₆ groups"}, {"frequency_cm-1": 252, "symmetry": "Bg", "relative_intensity": null, "raman_active": true, "kinetic_energy": "S 77%, P 23%", "motion": "bends P₂S₆ groups"}, {"frequency_cm-1": 265, "symmetry": "Bu (⊥ b)", "relative_intensity": 14, "raman_active": false, "kinetic_energy": "S 87%", "motion": "bends P₂S₆ groups"}, {"frequency_cm-1": 268, "symmetry": "Au (∥ b)", "relative_intensity": 0, "raman_active": false, "kinetic_energy": "S 86%", "motion": "bends P₂S₆ groups"}, {"frequency_cm-1": 279, "symmetry": "Au (∥ b)", "relative_intensity": 0, "raman_active": false, "kinetic_energy": "S 55%, P 37%", "motion": "bends P₂S₆ groups"}, {"frequency_cm-1": 282, "symmetry": "Bu (⊥ b)", "relative_intensity": 14, "raman_active": false, "kinetic_energy": "S 54%, P 39%", "motion": "bends P₂S₆ groups"}, {"frequency_cm-1": 289, "symmetry": "Bg", "relative_intensity": null, "raman_active": true, "kinetic_energy": "S 80%, P 18%", "motion": "bends P₂S₆ groups"}, {"frequency_cm-1": 292, "symmetry": "Ag", "relative_intensity": null, "raman_active": true, "kinetic_energy": "S 81%, P 19%", "motion": "bends P₂S₆ groups"}, {"frequency_cm-1": 384, "symmetry": "Bg", "relative_intensity": null, "raman_active": true, "kinetic_energy": "S 77%, P 23%", "motion": "stretches P–P"}, {"frequency_cm-1": 385, "symmetry": "Ag", "relative_intensity": null, "raman_active": true, "kinetic_energy": "S 76%, P 24%", "motion": "stretches P–P"}, {"frequency_cm-1": 449, "symmetry": "Bu (⊥ b)", "relative_intensity": 17, "raman_active": false, "kinetic_energy": "S 79%, P 21%", "motion": "stretches P–S symmetrically"}, {"frequency_cm-1": 450, "symmetry": "Au (∥ b)", "relative_intensity": 5, "raman_active": false, "kinetic_energy": "S 79%, P 20%", "motion": "stretches P–S symmetrically"}, {"frequency_cm-1": 555, "symmetry": "Bg", "relative_intensity": null, "raman_active": true, "kinetic_energy": "P 73%, S 27%", "motion": "stretches P–S"}, {"frequency_cm-1": 556, "symmetry": "Ag", "relative_intensity": null, "raman_active": true, "kinetic_energy": "P 73%, S 27%", "motion": "stretches P–S symmetrically"}, {"frequency_cm-1": 570, "symmetry": "Ag", "relative_intensity": null, "raman_active": true, "kinetic_energy": "P 62%, S 38%", "motion": "stretches P–S antisymmetrically"}, {"frequency_cm-1": 579, "symmetry": "Bg", "relative_intensity": null, "raman_active": true, "kinetic_energy": "P 62%, S 38%", "motion": "stretches P–S antisymmetrically"}, {"frequency_cm-1": 588, "symmetry": "Au (∥ b)", "relative_intensity": 51, "raman_active": false, "kinetic_energy": "P 59%, S 40%", "motion": "stretches P–S antisymmetrically"}, {"frequency_cm-1": 589, "symmetry": "Ag", "relative_intensity": null, "raman_active": true, "kinetic_energy": "P 65%, S 35%", "motion": "stretches P–S antisymmetrically"}, {"frequency_cm-1": 594, "symmetry": "Bg", "relative_intensity": null, "raman_active": true, "kinetic_energy": "P 66%, S 34%", "motion": "stretches P–S antisymmetrically"}, {"frequency_cm-1": 596, "symmetry": "Bu (⊥ b)", "relative_intensity": 100, "raman_active": false, "kinetic_energy": "P 61%, S 38%", "motion": "stretches P–S antisymmetrically"}, {"frequency_cm-1": 607, "symmetry": "Bu (⊥ b)", "relative_intensity": 58, "raman_active": false, "kinetic_energy": "P 60%, S 39%", "motion": "stretches P–S antisymmetrically"}, {"frequency_cm-1": 608, "symmetry": "Au (∥ b)", "relative_intensity": 0, "raman_active": false, "kinetic_energy": "P 63%, S 36%", "motion": "stretches P–S antisymmetrically"}]}, "structure": {"cell": {"a": 6.158, "b": 12.076, "c": 8.488, "beta": 122.85}, "sites": [["K", "4e", 0.309, 0.1869, 0.5302], ["Mn", "2a", 0, 0, 0], ["P", "4e", 0.3476, 0.5364, 0.3634], ["S", "4e", 0.0645, 0.0791, 0.7427], ["S", "4e", 0.2145, 0.6701, 0.4305], ["S", "4e", 0.459, 0.0656, 0.263]], "relaxed_in": "r²SCAN+rVV10", "starting_structure": "a calculated one from the Materials Project"}, "ground_state": {"method": "r²SCAN+rVV10", "program": "dft", "energy_above_hull_meV_per_atom": 0, "magnetic_order": "antiferromagnetic"}, "notes_on_the_results": {"notes": ["The Born charges, as means over directions and each element's atoms, are 1.31 for K, 2.00 for Mn, 2.06 for P and −1.45 for S. A line's dipole needn't follow from the mean Born charges, since their principal values run from 1.07 to 3.33 for Mn, from 0.92 to 3.43 for P and from −2.60 to −0.69 for S."]}, "run_times": {"this_property": ["r²SCAN+rVV10 finite-difference Γ-point phonons with their ground state (44 atoms, 20 k-points, spin-polarised): 10 min on 16 vCPUs (AMD EPYC).", "r²SCAN+rVV10 single point with Berry-phase polarisation, 34 runs (44 atoms, 36 k-points, spin-polarised): 21 s to 2.6 min each on 16 vCPUs, summing to 42 min.", "HSE06 single point (44 atoms, 6 k-points, spin-polarised): 92 s on 16 vCPUs (Intel Xeon).", "HSE06 DFPT permittivity and Born charges with their ground state (44 atoms, 6 k-points, further k-points of its own for the field's response, spin-polarised): 23 min on 32 vCPUs (Intel Xeon).", "Together these used 26 vCPU-hours."]}}